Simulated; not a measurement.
{"formula": "CdMn7O12", "space_group": "Im-3", "property": "optical response and colour of a metal", "method": {"name": "r²SCAN+U (U = 1.7 eV on Mn)", "program": "dft", "known_error": "In our tests on 21 metals, its reflectance near 633 nm missed the measured one by 4 percentage points in the median, but by 19 to 28 in copper, TiN and AuAl₂, and in an earlier test by 38 in VN."}, "notes": ["The spectrum is that of independent particles, without local fields or spin–orbit coupling. The free electrons' damping isn't calculated, but taken as 0.1 eV. The transitions between bands are smeared by 0.1 eV, and their lifetimes, which would smooth peaks and dips, are left out.", "A reflectance is a flat surface's at normal incidence, and the colour is that of its mirror reflection in daylight. They and ε are means over polarisations. The film is free-standing and has that mean ε, and the sunlight is AM1.5G. The sphere is far smaller than the wavelength, and a value for a range is a mean over photon energy. The dip is the lowest clear local minimum from 390 to 750 nm, and its place is only rough.", "These are the figures of the magnetic order that is given, and can change much with that order. The plasma energy and colour can be far off if the moments are false.", "The lowest plasmon is taken as the first energy at which ε₁ rises through zero with an ε₂ under 2, or under 5 if that zero is sharp.", "The remaining notes are on the crystal's structure and ground state.", "r²SCAN+U can choose the wrong magnetic order, or give one to a crystal that really has none."], "caution": "The crystal's structure or ground state is in some doubt; see the notes after the results.", "structure": {"cell": {"a": 7.386}, "sites": [["Cd", "2a", 0, 0, 0], ["Mn", "6b", 0, 0.5, 0.5], ["Mn", "8c", 0.25, 0.25, 0.25], ["O", "24g", 0, 0.1786, 0.3097]], "relaxed_in": "r²SCAN+U (U = 1.7 eV on Mn)", "starting_structure": "a calculated one from the Materials Project"}, "values": {"unscreened_plasma_energy_of_free_electrons_eV": 2.85, "lowest_plasmon_eV": null, "interband_onset_eV": null, "reflectance_percent": {"450 nm": 14, "550 nm": 16, "633 nm": 15, "650 nm": 15}, "permittivity_at_633_nm": {"ε1": 2.7, "ε2": 2.8}, "dip_in_reflectance": {"wavelength_nm": 460, "reflectance_percent": 14}, "interband_ε2": {"0.5 eV": 7.7, "0.75 eV": 8.8, "1 eV": 7.7, "1.25 eV": 4.5, "1.5 eV": 2.6, "2 eV": 2.6, "3 eV": 2.0, "5 eV": 8.3}, "colour_CIELAB": {"L*": 46, "a*": -3, "b*": 1, "C*": 3}, "sunlight_absorbed_by_an_opaque_piece_percent": 71, "daylight_through_a_10_nm_film_percent": 74, "absorption_of_a_small_sphere_in_water_um2_per_um3": {"400 to 700 nm": 11, "700 to 1350 nm": 18}, "mean_interband_ε2_from_800_to_2500_nm": 6.4}, "ground_state": {"method": "r²SCAN+U", "program": "dft", "energy_above_hull_meV_per_atom": 30, "magnetic_order": "ferromagnetic", "kind_of_order_is_decided_in_this_method": false}, "notes_on_the_results": {"notes": ["The mean ε₁ first rises through zero at 1.47 eV, but with an ε₂ of 2.9 that is too damped to count as a plasmon. With such a loss a zero counts only if its width is under a fifth of its energy, and this one's width is 0.49 eV. The mean ε has no plasmon up to 24 eV.", "Up to 8 eV, the mean ε₂ of the transitions between bands has a local peak of 8.3 at 5.0 eV. It is already over 1 at 0.3 eV, the lowest energy that is looked at, so no onset is given.", "Between 0.5 and 5 eV, a small sphere of it in water absorbs with its most prominent peak at 1.32 eV, where its cross-section for each volume is 29 μm² per μm³ and ε is −1.7 + 4.1i. By 5 eV that cross-section has risen further, to 39. The sphere's plasmon needs ε₁ near −3.5 and a small ε₂.", "The remaining notes are on the crystal's structure and ground state.", "The crystal's relaxation began in space group R-3 with 20 atoms in the primitive cell, and ended within 0.03 Å of the higher symmetry of space group Im-3.", "The Mn ions lie on a symmetry axis and, by a rough count from the net moment, may have their d level partly filled, and no run started from a Jahn–Teller distortion that alternates from ion to ion. So r²SCAN+U could have missed a gap that needs such a distortion, or an order of the orbitals or charges.", "The ground state's Fermi level lies about 1.0 eV above a gap of about 0.4 eV, with 3 electrons between them for every 20 atoms.", "The crystal comes out as a metal with its U, which suits insulators: a U favours moments, and an order of charges or orbitals that would open a gap can be missed."]}, "run_times": {"this_property": ["r²SCAN+U single point with independent-particle optics (20 atoms, 8×8×8 k-mesh, 217 bands, k·p interpolation between the k-points, spin-polarised): 72 s on 16 vCPUs (AMD EPYC)."]}}